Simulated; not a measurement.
{"material": "amorphous SiO₂/largely crystalline HfO₂ with an oxide layer of 50% In and 50% Sc", "family": "dipole layers between amorphous silica and largely crystalline hafnia", "design": {"dopant": "In", "codopant": "Sc", "share": 50}, "added_cations_1e14_per_cm2": {"In": 3.63, "Sc": 3.63}, "method": "Learned potentials made this structure. NEP89 quenched the two films, and PET-MAD relaxed them, and then, with every mass set to 25 u, melted the middle of the stack at 5000 K, held it at 3200 K for 4.5 ps, cooled it to 1400 K in 9 ps and then to 100 K, and relaxed it. r²SCAN at 500 eV (PAW, Γ point, dipole correction) then relaxed it for up to 12 steps, towards 0.12 eV/Å. Atoms tagged 0 stayed where the potentials put them, and those tagged 2 moved as one body. The undoped stacks' and crystalline oxides' values were calculated beforehand in the DFT code, with the same PAW files. A threshold shift is the vacuum step of a blank, which is the same stack with a layer of HfO₂, less this stack's.", "check_against_measurements": "This method missed its check: for six elements, differences between mean shifts were 0.32 V off, where 0.25 was allowed and predicting no change gives 0.44. That supports a large change's direction, and not its size. The other quantities are unchecked. No measured shift was compared for In. Measured with Sc alone, in other stacks: −0.05 V for a whole film of its oxide, with fixed charge taken out (Adachi et al., ECS Transactions 11(4), 157, 2007).", "limits": "There is no silicon channel, gate metal or fixed charge, and the layer was put at the interface by hand. The potentials have no explicit long-range electrostatics. PET-MAD's energies favour large dipoles more than r²SCAN's do, so it probably exaggerates differences between layers. The slab's free faces can set its gap. The melt's height is fixed by an assumed volume for each oxide, which the added thickness mostly repeats.", "note": "This is one small glass. Its step scatters from glass to glass by 0.6 to 1.2 V, depending on the layer, so only the mean of many is a prediction. A state's shares are as the DFT code divides it among the atoms, and another division would give other shares.", "zero_of_the_shifts": "The blank only adds HfO₂ to HfO₂, which should shift nothing, yet its vacuum step lies 0.26 ± 0.05 V from that of the stack with no layer, for an unknown cause. So the zero of these shifts is unsure by about that much, and those from the blank were mostly more negative than the measured ones. This layer's mean shift is negative from the blank and positive from the stack with no layer, so the calculation doesn't show which way it moves a threshold.", "threshold_shift_of_all_cells_V": {"mean": -0.08, "standard_error": 0.066, "cells": 127, "mean_from_the_stack_with_no_layer": 0.192}, "r2SCAN": {"vacuum_step_hafnia_less_silica_eV": -0.71, "slab_gap_eV": 3.154, "highest_filled_state_shares": {"O": 0.95, "Si": 0.0, "Hf": 0.05, "Sc": 0.0, "In": 0.0}, "lowest_empty_state_shares": {"O": 0.54, "Si": 0.05, "Hf": 0.03, "Sc": 0.05, "In": 0.33}, "threshold_shift_V": -0.064, "largest_force_left_eV_per_angstrom": 0.083, "dopants": {"In": {"effective_coordination_number": 4.06, "oxygen_bond_angstrom": 2.088, "share_of_its_oxygens_on_Si": 0.56, "share_of_its_oxygens_on_Hf": 0.5}, "Sc": {"effective_coordination_number": 4.68, "oxygen_bond_angstrom": 2.069, "share_of_its_oxygens_on_Si": 0.28, "share_of_its_oxygens_on_Hf": 0.78}}, "Si_O_Si_bridges": 40, "oxygens_on_one_Si": 16, "O_O_bonds": 0}, "structure_from_the_learned_potentials": {"cell_angstrom": [10.5, 10.5, 29.0], "elements": "O O O O O O Si O O O O Si O Si O O O O O O Si Si O O O Si O O Si Si O O Si O O O Si Si O O O Si O Si O Si O O O O O Si Si Si O O Si Si O Si O Si O Si O O O Si O O O Si O O O Hf O O O Hf Hf Hf O O O Hf Hf O O O O O O O O O O O Hf O O Hf O Hf O Hf O O Hf Hf O O Hf O O Hf Hf Hf O O O O O Hf Hf Hf O O O O O O Hf O O O Hf Hf O O Hf Hf O O Sc O O In O Sc O In O Sc O O O O In O O Sc O In", "tags": "10001101011011010100010001101011110100110100101110011000110110110010001012112222121121221212222111111221211221212112211222212111121221121112221211111111111111111111", "positions_angstrom": [[3.092, 9.595, 16.089], [0.661, 9.747, 8.339], [6.392, 0.08, 6.074], [7.056, 6.276, 7.964], [10.243, 2.563, 11.832], [6.654, 4.276, 9.813], [3.548, 4.322, 8.586], [9.537, 5.582, 13.449], [1.014, 5.761, 5.716], [1.047, 9.613, 10.837], [2.46, 8.068, 12.316], [2.032, 4.522, 6.015], [1.834, 3.742, 15.254], [7.096, 9.303, 10.059], [0.21, 8.219, 6.221], [8.624, 2.118, 9.603], [8.786, 9.761, 7.064], [3.525, 5.169, 9.992], [6.623, 9.384, 8.488], [3.448, 2.837, 9.233], [7.683, 5.137, 8.895], [4.234, 6.212, 13.874], [4.848, 4.446, 7.616], [6.923, 8.059, 6.139], [3.56, 4.6, 5.363], [10.405, 5.846, 9.634], [4.898, 3.593, 11.65], [0.083, 6.417, 8.127], [1.476, 10.49, 9.533], [8.781, 2.547, 8.088], [6.465, 7.924, 10.753], [2.235, 3.368, 11.576], [9.717, 7.318, 16.526], [9.322, 7.953, 14.994], [0.452, 0.403, 5.961], [10.076, 8.539, 17.545], [10.4, 6.648, 6.517], [6.131, 1.59, 6.641], [0.492, 4.318, 9.888], [6.761, 5.499, 12.039], [1.228, 3.154, 5.566], [2.859, 0.239, 17.244], [7.602, 1.926, 7.201], [0.953, 1.858, 6.527], [0.652, 6.886, 10.651], [5.069, 4.354, 6.01], [8.8, 5.796, 9.926], [3.372, 5.446, 12.707], [7.341, 2.955, 12.236], [2.431, 1.623, 7.136], [10.278, 2.245, 7.581], [9.263, 7.138, 13.508], [0.876, 2.984, 10.753], [3.51, 1.493, 8.329], [5.62, 2.829, 5.69], [5.017, 1.381, 7.795], [6.554, 7.102, 12.139], [6.441, 4.052, 11.408], [8.871, 6.285, 6.031], [3.488, 4.414, 11.471], [0.976, 1.516, 9.95], [7.275, 6.494, 6.372], [5.243, 7.238, 13.076], [1.053, 8.143, 11.594], [2.263, 4.556, 7.627], [8.531, 4.134, 7.956], [8.712, 9.355, 10.166], [10.399, 9.663, 6.893], [6.222, 5.468, 5.617], [3.064, 0.186, 9.138], [10.358, 8.196, 12.794], [7.186, 9.444, 6.953], [6.856, 1.419, 14.688], [4.096, 10.316, 23.625], [4.718, 1.337, 19.841], [9.184, 7.867, 19.403], [9.332, 2.67, 21.623], [7.592, 7.876, 23.579], [7.598, 10.319, 23.627], [5.843, 3.918, 23.207], [6.147, 0.176, 18.888], [7.595, 1.259, 22.102], [8.144, 3.863, 16.131], [1.339, 10.479, 13.938], [4.093, 2.624, 23.574], [0.124, 0.199, 18.232], [4.098, 6.504, 22.101], [9.345, 0.14, 21.813], [6.824, 0.865, 17.164], [4.093, 5.067, 23.633], [2.148, 10.119, 18.556], [2.338, 2.664, 21.622], [0.598, 5.063, 23.637], [9.34, 7.918, 21.622], [5.847, 0.141, 21.81], [4.076, 6.72, 20.064], [2.777, 4.633, 17.528], [9.504, 0.054, 16.028], [5.311, 0.464, 15.633], [7.65, 6.583, 20.009], [0.068, 9.315, 19.757], [5.848, 9.169, 23.199], [5.841, 2.667, 21.619], [8.343, 1.82, 16.063], [7.593, 5.068, 23.637], [5.523, 3.136, 19.569], [3.755, 1.914, 15.157], [0.588, 2.621, 23.578], [9.342, 3.918, 23.212], [7.124, 4.956, 17.43], [5.847, 5.388, 21.817], [9.872, 2.16, 14.623], [7.595, 6.507, 22.107], [7.531, 4.002, 19.114], [8.611, 0.252, 12.896], [2.349, 9.166, 23.2], [0.599, 6.501, 22.104], [9.924, 10.063, 14.206], [0.185, 4.174, 18.781], [2.354, 7.913, 21.615], [7.588, 2.625, 23.58], [4.102, 7.874, 23.573], [9.346, 5.391, 21.825], [5.893, 7.516, 19.505], [4.095, 1.255, 22.1], [2.581, 5.484, 19.273], [4.879, 9.008, 18.66], [4.832, 5.119, 14.901], [7.473, 1.438, 19.931], [0.604, 7.872, 23.571], [5.69, 6.549, 17.68], [2.347, 5.386, 21.814], [9.346, 9.17, 23.205], [0.37, 6.308, 16.155], [5.502, 3.688, 17.494], [0.596, 10.313, 23.63], [9.35, 2.884, 19.521], [4.258, 7.847, 16.791], [7.838, 7.635, 12.966], [2.343, 0.138, 21.811], [0.594, 1.253, 22.104], [2.344, 3.917, 23.207], [0.259, 1.413, 19.863], [5.848, 7.916, 21.615], [6.512, 0.858, 12.739], [1.559, 1.168, 16.822], [6.576, 0.093, 10.935], [3.179, 9.226, 13.827], [7.478, 9.039, 19.248], [1.736, 1.859, 14.876], [9.355, 1.815, 17.832], [9.132, 0.722, 10.912], [4.901, 10.406, 13.622], [1.941, 8.413, 19.637], [3.978, 4.185, 19.902], [0.752, 6.687, 19.924], [5.622, 9.044, 16.02], [3.498, 7.308, 14.875], [0.765, 4.461, 16.829], [4.322, 0.862, 17.445], [8.551, 6.603, 17.439], [3.919, 3.771, 16.059], [2.7, 7.292, 18.091], [9.139, 3.578, 13.286]]}, "structure_after_r2SCAN": {"cell_angstrom": [10.5, 10.5, 29.0], "elements": "O O O O O O Si O O O O Si O Si O O O O O O Si Si O O O Si O O Si Si O O Si O O O Si Si O O O Si O Si O Si O O O O O Si Si Si O O Si Si O Si O Si O Si O O O Si O O O Si O O O Hf O O O Hf Hf Hf O O O Hf Hf O O O O O O O O O O O Hf O O Hf O Hf O Hf O O Hf Hf O O Hf O O Hf Hf Hf O O O O O Hf Hf Hf O O O O O O Hf O O O Hf Hf O O Hf Hf O O Sc O O In O Sc O In O Sc O O O O In O O Sc O In", "tags": "10001101011011010100010001101011110100110100101110011000110110110010001012112222121121221212222111111221211221212112211222212111121221121112221211111111111111111111", "positions_angstrom": [[2.981, 9.823, 15.944], [0.661, 9.747, 8.339], [6.392, 0.08, 6.074], [7.056, 6.276, 7.964], [10.219, 2.61, 11.819], [6.613, 4.311, 9.79], [3.548, 4.322, 8.586], [9.495, 5.704, 13.336], [1.014, 5.761, 5.716], [0.972, 9.696, 10.816], [2.424, 8.165, 12.228], [2.032, 4.522, 6.015], [1.704, 3.947, 15.078], [7.076, 9.315, 10.052], [0.21, 8.219, 6.221], [8.631, 2.115, 9.598], [8.786, 9.761, 7.064], [3.506, 5.189, 9.972], [6.623, 9.384, 8.488], [3.448, 2.837, 9.233], [7.683, 5.137, 8.895], [4.129, 6.373, 13.81], [4.848, 4.446, 7.616], [6.923, 8.059, 6.139], [3.56, 4.6, 5.363], [10.391, 5.87, 9.635], [4.85, 3.634, 11.645], [0.083, 6.417, 8.127], [1.463, 10.536, 9.516], [8.781, 2.547, 8.088], [6.393, 7.952, 10.691], [2.209, 3.405, 11.58], [9.608, 7.472, 16.413], [9.226, 8.106, 14.884], [0.452, 0.403, 5.961], [9.995, 8.695, 17.411], [10.4, 6.648, 6.517], [6.131, 1.59, 6.641], [0.487, 4.355, 9.882], [6.665, 5.57, 12.015], [1.228, 3.154, 5.566], [2.708, 0.493, 17.067], [7.602, 1.926, 7.201], [0.953, 1.858, 6.527], [0.628, 6.934, 10.624], [5.069, 4.354, 6.01], [8.787, 5.798, 9.929], [3.316, 5.537, 12.656], [7.308, 3.039, 12.168], [2.431, 1.623, 7.136], [10.278, 2.245, 7.581], [9.201, 7.252, 13.418], [0.854, 3.018, 10.746], [3.51, 1.493, 8.329], [5.62, 2.829, 5.69], [5.017, 1.381, 7.795], [6.475, 7.175, 12.096], [6.38, 4.123, 11.382], [8.871, 6.285, 6.031], [3.446, 4.465, 11.463], [0.997, 1.575, 9.915], [7.275, 6.494, 6.372], [5.162, 7.364, 13.008], [1.0, 8.212, 11.544], [2.263, 4.556, 7.627], [8.531, 4.134, 7.956], [8.688, 9.333, 10.187], [10.399, 9.663, 6.893], [6.222, 5.468, 5.617], [3.064, 0.186, 9.138], [10.299, 8.292, 12.713], [7.186, 9.444, 6.953], [6.721, 1.585, 14.546], [3.97, 10.59, 23.455], [4.587, 1.589, 19.683], [9.073, 8.106, 19.26], [9.207, 2.943, 21.453], [7.467, 8.15, 23.409], [7.472, 10.592, 23.458], [5.718, 4.191, 23.037], [6.026, 0.414, 18.76], [7.469, 1.532, 21.932], [7.978, 4.039, 15.901], [1.213, 10.615, 13.831], [3.968, 2.897, 23.404], [-0.007, 0.45, 18.086], [3.973, 6.777, 21.931], [9.22, 0.413, 21.644], [6.671, 1.077, 17.022], [3.967, 5.34, 23.463], [2.011, 10.363, 18.378], [2.213, 2.937, 21.452], [0.473, 5.337, 23.467], [9.215, 8.191, 21.452], [5.722, 0.414, 21.64], [3.948, 7.0, 19.895], [2.595, 4.778, 17.41], [9.348, 0.208, 15.942], [5.159, 0.667, 15.486], [7.529, 6.838, 19.848], [-0.055, 9.571, 19.6], [5.722, 9.442, 23.03], [5.715, 2.94, 21.449], [8.207, 1.99, 15.925], [7.468, 5.342, 23.467], [5.396, 3.39, 19.395], [3.603, 2.113, 14.959], [0.463, 2.895, 23.408], [9.217, 4.192, 23.042], [6.947, 5.155, 17.19], [5.721, 5.661, 21.647], [9.796, 2.321, 14.559], [7.47, 6.78, 21.937], [7.377, 4.263, 18.894], [8.508, 0.346, 12.87], [2.223, 9.439, 23.03], [0.473, 6.774, 21.935], [9.821, 10.156, 14.159], [-0.033, 4.427, 18.601], [2.229, 8.186, 21.445], [7.462, 2.898, 23.41], [3.977, 8.148, 23.403], [9.221, 5.664, 21.655], [5.781, 7.762, 19.344], [3.969, 1.528, 21.93], [2.462, 5.732, 19.108], [4.769, 9.241, 18.458], [4.744, 5.328, 14.873], [7.343, 1.713, 19.759], [0.478, 8.145, 23.402], [5.559, 6.775, 17.53], [2.221, 5.659, 21.645], [9.22, 9.443, 23.035], [0.256, 6.467, 16.025], [5.338, 3.892, 17.323], [0.471, 10.586, 23.46], [9.179, 3.128, 19.358], [4.158, 8.067, 16.651], [7.763, 7.722, 12.893], [2.218, 0.411, 21.641], [0.468, 1.527, 21.934], [2.219, 4.19, 23.037], [0.128, 1.681, 19.687], [5.722, 8.189, 21.445], [6.401, 0.998, 12.628], [1.411, 1.405, 16.625], [6.56, 0.13, 10.872], [3.06, 9.408, 13.716], [7.356, 9.292, 19.106], [1.591, 2.073, 14.651], [9.205, 2.054, 17.673], [9.102, 0.712, 10.908], [4.762, 10.603, 13.46], [1.821, 8.657, 19.459], [3.882, 4.468, 19.746], [0.629, 6.942, 19.76], [5.501, 9.243, 15.803], [3.361, 7.486, 14.756], [0.608, 4.596, 16.665], [4.16, 1.14, 17.271], [8.392, 6.786, 17.257], [3.748, 3.932, 15.94], [2.576, 7.502, 17.92], [9.071, 3.705, 13.214]]}, "run_times": ["melt and quench of 2 cells with the learned potential PET-MAD, 64 runs (164 atoms): 2,557 to 7,213 s each on 4 vCPUs (AMD EPYC, Intel Xeon).", "r²SCAN relaxation, 128 runs (164 atoms): 101 to 719 s each on 16 vCPUs (AMD EPYC, Intel Xeon).", "HSE06 single point, 4 runs (164 atoms): 594 to 761 s each on 16 vCPUs (AMD EPYC, Intel Xeon)."]}